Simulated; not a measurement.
{"formula": "ZrCo5P2", "space_group": "Immm", "property": "orbital make-up of the electronic states", "method": {"name": "r²SCAN, with Löwdin's projections of the states", "program": "our DFT code", "known_error": "In our tests on 61 crystals, our DFT code and VASP agreed within 0.05 eV on a centre and 1 point on a share nine times in ten, but another choice of orbitals often changes a share by 10 to 60% of itself, and typically moves a centre by 0.1 eV, or by 0.3 for an early metal's d and 0.7 for a metal's p."}, "notes": ["Our DFT code projects the states on free atoms' orbitals, made orthogonal by Löwdin's method, and our own script averages over energy, so counts and shares are approximate.", "A shell's centre is the mean energy of the middle 80% of its filled states, over all its element's atoms, and its marks are the means around their 10% and 90% points. Its count includes its share of the bonds, so a formally empty shell has one too.", "Energies are from the Fermi level, and states are counted down to −12 eV, or −17 for Zr 4d and P 3p. A shell may have gaps between its marks, so its centre is a mean and needn't be a level. Weight in a distant band can pull a mark far out, and the centre too.", "Densities of states are of both spins, and are converged to about 5%, except beside narrow peaks and in dips. Those at the Fermi level are averaged over about 0.1 eV, so beside a steep edge they take in its tail.", "The rest of the states lies in shells that aren't named, such as most elements' outer s, or in no orbital, as between the atoms. Most metals' empty p shells aren't projected on, so their neighbours' counts and shares take in part of that weight.", "The remaining notes are on the crystal's structure and ground state.", "r²SCAN puts the magnetic metals Cr, Fe and Co too low in energy beside many of their compounds, so one that has been made can seem unstable, most of all where that element is among its competing phases.", "r²SCAN can give a metal moments that are too large, or that the real one lacks, and can choose the wrong order."], "values": {"filled_shells": {"Zr 4d": {"electrons_per_atom": 3.1, "centre_eV": -2.9, "lower_mark_eV": -7.3, "upper_mark_eV": -0.7}, "Co 3d": {"electrons_per_atom": 7.9, "centre_eV": -2.06, "lower_mark_eV": -4.4, "upper_mark_eV": -0.6}, "P 3p": {"electrons_per_atom": 3.7, "centre_eV": -5.71, "lower_mark_eV": -7.4, "upper_mark_eV": -2.8}}, "states_at_the_fermi_level_per_eV_per_atom": 0.51, "mean_states_per_eV_per_atom_in_ranges_from_the_fermi_level": {"−1.5 to 0 eV": 1.42, "−0.3 to 0 eV": 0.84, "0 to 0.3 eV": 0.51, "0 to 1.5 eV": 0.72}, "shares_at_the_fermi_level_percent": {"Co 3d": 85, "Zr 4d": 6, "P 3p": 4, "the rest": 6}, "states_at_the_fermi_level_per_eV_per_atom_of_its_element": {"Zr 4d": 0.23, "Co 3d": 0.69, "P 3p": 0.077}}, "structure": {"cell": {"a": 3.488, "b": 6.292, "c": 8.56}, "sites": [["Zr", "2a", 0, 0, 0], ["Co", "2d", 0.5, 0, 0.5], ["Co", "8l", 0, 0.1933, 0.3533], ["P", "4j", 0.5, 0, 0.2508]], "relaxed_in": "r²SCAN", "starting_structure": "a calculated one from the Alexandria database"}, "ground_state": {"method": "r²SCAN", "program": "our DFT code", "energy_above_hull_meV_per_atom": 146, "magnetic_order": "antiferromagnetic"}, "notes_on_the_results": {"notes": ["Within 1.5 eV of the Fermi level the density of states, per eV and atom and averaged over about 0.1 eV, is highest (1.93) at −1.10 eV. Within 1.5 eV of the Fermi level it is lowest (0.47) at +0.10 eV."]}, "run_times": {"this_property": ["Our DFT code, r²SCAN single point with density of states (16 atoms, 240 k-points, 1,672-point k-mesh for the density of states, spin-polarised): 2.1 min on 16 vCPUs (AMD EPYC)."]}}